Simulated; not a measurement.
{"formula": "Cd4BeS5", "space_group": "I-4", "property": "effective masses", "method": {"name": "r²SCAN without spin–orbit coupling or phonons, as the bare bands' conductivity masses, averaged over each edge's carriers at 300 K", "program": "The DFT code and BoltzTraP2 26.3.1", "known_error": "In our tests against HSE06 with spin–orbit coupling, r²SCAN's mean masses were 8% off for the electrons of 12 semiconductors and 13% off for the holes of nine, which were mostly too light."}, "notes": ["A carrier's mass is the harmonic mean over directions.", "The distance to the next band is the least at one k-point, among the states within 0.1 eV of the edge.", "Spin–orbit coupling splits a degenerate valence top, and can make the holes' density-of-states mass lighter.", "The remaining notes are on the crystal's structure and ground state.", "The gap in r²SCAN is typically 20 to 30% too narrow, by our tests."], "structure": {"cell": {"a": 8.924, "c": 5.69}, "sites": [["Cd", "8g", 0.1046, 0.2902, 0.4998], ["Be", "2a", 0, 0, 0], ["S", "2c", 0, 0.5, 0.25], ["S", "8g", 0.0836, 0.8218, 0.7862]], "relaxed_in": "r²SCAN", "starting_structure": "a calculated one, made by putting other elements into a structure from the Materials Project or the Crystallography Open Database and relaxing it with the learned potential PET-OMat"}, "values": {"electron_mass_mₑ": 0.21, "electron_masses_by_direction_mₑ": {"in the ab plane": 0.21, "along c": 0.2}, "electron_density_of_states_mass_mₑ": 0.2, "effective_density_of_conduction_states_at_300_K_per_cm3": 2.2e+18, "conduction_bottom_at": "Γ", "distance_to_the_next_conduction_band_eV": 2.79, "hole_mass_mₑ": 1.0, "hole_masses_by_direction_mₑ": {"in the ab plane": 0.98, "along c": 1.1}, "hole_density_of_states_mass_mₑ": 2.4, "effective_density_of_valence_states_at_300_K_per_cm3": 9.6e+19, "valence_top_at": "Γ", "distance_to_the_next_valence_band_eV": 0.0}, "ground_state": {"method": "r²SCAN", "program": "dft", "energy_above_hull_meV_per_atom": 25, "magnetic_order": "none"}, "notes_on_the_results": {"notes": ["Two bands meet at the valence top."]}, "run_times": {"this_property": ["r²SCAN single point with band energies (10 atoms, 45 k-points, bands at 42 k-points): 14 s on 4 vCPUs (AMD EPYC).", "r²SCAN single point with band energies, 5 runs (10 atoms, 45 k-points): from 12 s (bands at 254 k-points) to 47 s (bands at 320 k-points) on 16 vCPUs, summing to 2.3 min.", "BoltzTraP2, band interpolation and Boltzmann transport (10 atoms, 4 bands, 767 irreducible k-points): 31 s on 4 vCPUs (AMD EPYC).", "Together these used 40 vCPU-minutes."]}}